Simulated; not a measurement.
{"formula": "K5Na(S2O6)2Cl2", "space_group": "P4/mnc", "property": "band gap under pressure", "method": {"name": "r²SCAN, from cells of slightly less and more volume with the shape and atoms relaxed, at 0 K", "program": "dft", "known_error": "In our tests of r²SCAN on nine mostly stiff crystals without moments, the gap's dE/d ln V was on average 1.0 eV from the measured one and its dE/dP 7 meV per GPa, though a soft crystal's error per GPa can be many times that."}, "notes": ["The remaining notes are on the crystal's structure and ground state.", "The gap in r²SCAN is typically 20 to 30% too narrow, by our tests."], "caution": "Some of these results are doubtful; see the notes after them.", "values": {"gap_slope_with_pressure_meV_per_GPa": 101, "gap_slope_with_log_volume_eV": -2.32, "least_direct_gap_slope_with_log_volume_eV": -2.41, "hydrostatic_bulk_modulus_GPa": 22.9}, "structure": {"cell": {"a": 8.511, "c": 11.563}, "sites": [["K", "2a", 0, 0, 0], ["K", "8g", 0.1843, 0.6843, 0.25], ["Na", "2b", 0, 0, 0.5], ["S", "8h", 0.1039, 0.4288, 0], ["Cl", "4e", 0, 0, 0.2644], ["O", "8h", 0.2299, 0.5451, 0], ["O", "16i", 0.0926, 0.3355, 0.1058]], "relaxed_in": "r²SCAN", "starting_structure": "a calculated one from the Materials Project"}, "ground_state": {"method": "r²SCAN", "program": "dft", "energy_above_hull_meV_per_atom": 18, "band_gap_eV": 6.26, "magnetic_order": "none"}, "notes_on_the_results": {"notes": ["With 2% less and more volume (steps of 0.02 in ln V), and the shape and atoms relaxed, the pressure changes by +0.48 and −0.43 GPa, which is a bulk modulus of 22.9 GPa. Each 1% of volume changes a by 0.34% and c by 0.32%.", "The r²SCAN gap changes by +46 meV when squeezed and by −46 meV when stretched, so dE/d ln V is −2.32 eV and dE/dP is 101.4 meV per GPa.", "The least direct gap changes by +48 meV when squeezed and by −48 meV when stretched, so its dE/d ln V is −2.41 eV and its dE/dP is 105.2 meV per GPa.", "Its elastic constants didn't settle whether the structure is mechanically stable, and these results are for it with its symmetry kept."]}, "run_times": {"this_property": ["r²SCAN relaxation in a fixed cell, 5 runs (48 atoms, 54 k-points): from 22 s (2 steps) to 54 s (6 steps) on 16 vCPUs (AMD EPYC), summing to 3.1 min.", "r²SCAN single point with band energies, 3 runs (48 atoms, 18 k-points, bands at 23 k-points): 17 to 23 s each on 16 vCPUs (AMD EPYC), summing to 61 s.", "Together these used 67 vCPU-minutes."]}}